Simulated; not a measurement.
{"formula": "SrMn(SO4)2", "space_group": "R-3", "property": "refractive index and optical absorption", "method": {"name": "r²SCAN+U by independent particles, moved to HSE06's gap, without excitons, local fields, phonons or spin–orbit coupling", "program": "dft", "known_error": "We have no test on magnets, and in our tests on 54 other crystals with direct gaps over 1.2 eV, it missed the refractive index measured below the gap by 3% on average."}, "notes": ["In a magnet one shift for all transitions is crude, and those within an ion's own shell, which colour many such crystals, are missing.", "The onsets share the error of HSE06's gap. We have no test on such salts of divalent manganese, and in our tests on ten ionic halides without moments, to which it gave 4 to 6 eV, HSE06 was 1.1 to 2.6 eV narrower than the measured band gap.", "The remaining notes are on the crystal's structure and ground state.", "In our tests on oxides of divalent Mn or Ni, the gap in r²SCAN with a U was mostly too narrow, by up to 1.8 eV.", "r²SCAN+U can choose the wrong magnetic order, or give one to a crystal that really has none."], "caution": "The crystal's structure or ground state is in some doubt; see the notes after the results.", "structure": {"cell": {"a": 4.851, "c": 21.482}, "sites": [["Sr", "3a", 0, 0, 0], ["Mn", "3b", 0, 0, 0.5], ["S", "6c", 0, 0, 0.2498], ["O", "6c", 0, 0, 0.3188], ["O", "18f", 0.0045, 0.2923, 0.7716]], "relaxed_in": "r²SCAN+U (U = 1.7 eV on Mn)", "starting_structure": "a calculated one from the Alexandria database"}, "values": {"refractive_index_at_long_wavelengths": 1.68, "electronic_permittivity": 2.81, "refractive_index_at_589_nm": 1.69, "refractive_index_at_589_nm_by_polarisation": {"across c": 1.69, "along c": 1.68}, "birefringence_at_long_wavelengths": 0.011, "birefringence_at_589_nm": 0.011, "abbe_number": 76, "onset_of_direct_absorption_at_1_per_μm_eV": 7.6, "onset_above_band_gap_eV": 1.31, "onset_of_direct_absorption_at_10_per_μm_eV": 8.06, "direct_absorption_at_589_nm_per_μm": 0, "efficiency_of_an_ideal_solar_cell_0.5_μm_thick_by_direct_absorption_percent": 0.0}, "ground_state": {"method": "r²SCAN+U", "program": "dft", "energy_above_hull_meV_per_atom": 23, "magnetic_order": "ferromagnetic", "kind_of_order_is_decided_in_this_method": false}, "notes_on_the_results": {"notes": ["Every transition is moved up by 1.12 eV, which makes the least direct gap 6.68 eV, as in HSE06. The band gap in HSE06 is 6.28 eV, and without phonons nothing is absorbed between the two.", "The transition across r²SCAN+U's least direct gap, at Γ, is forbidden or nearly so: its Kane energy 2|p|²/m is under 0.01 eV. The first transition at that point whose mean Kane energy is 1 eV or more lies 2.53 eV higher.", "Direct absorption that is under 1 per μm, but can still matter in a thick piece, begins at the least direct gap of 6.68 eV.", "Some polarisation reaches 1 per μm at 7.56 eV, and at 7.72 eV all of them do, a spread of 0.16 eV. By axis, it is first reached at 7.56 eV across c and 7.72 eV along c.", "Up to 14 eV, the mean ε₂, smoothed, has peaks of 0.88 at 8.3 eV, 3.8 at 10.8 eV and 3.5 at 12.5 eV.", "The remaining notes are on the crystal's structure and ground state.", "The magnetic order is undecided, since the lowest states are too close to rank with confidence.", "The gap depends on the order: in r²SCAN+U and on the same k-points, another state, with opposed spins and no net moment, has a gap that is 0.19 eV wider."]}, "run_times": {"this_property": ["HSE06 single point (12 atoms, 32 k-points, spin-polarised): 16 s on 16 vCPUs (AMD EPYC).", "r²SCAN+U single point with independent-particle optics, 2 runs (12 atoms, 256 k-points, spin-polarised): 29 s (1 k-point for the optics, 34 empty bands) and 2.6 min (46 empty bands) on 16 vCPUs.", "Together these used 54 vCPU-minutes."]}}